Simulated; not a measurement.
{"material": "amorphous SiO₂/largely crystalline HfO₂ with an oxide layer of 75% Dy and 25% Sm", "family": "dipole layers between amorphous silica and largely crystalline hafnia", "design": {"dopant": "Dy", "codopant": "Sm", "share": 25}, "added_cations_1e14_per_cm2": {"Dy": 5.44, "Sm": 1.81}, "method": "Learned potentials made this structure. NEP89 quenched the two films, and PET-MAD relaxed them, and then, with every mass set to 25 u, melted the middle of the stack at 5000 K, held it at 3200 K for 4.5 ps, cooled it to 1400 K in 9 ps and then to 100 K, and relaxed it. r²SCAN in our DFT code at 500 eV (PAW, Γ point, dipole correction) then relaxed it for up to 12 steps, towards 0.12 eV/Å. Atoms tagged 0 stayed where the potentials put them, and those tagged 2 moved as one body. The undoped stacks' and crystalline oxides' values were calculated beforehand in our DFT code, with the same PAW files. A threshold shift is the vacuum step of a blank, which is the same stack with a layer of HfO₂, less this stack's. The learned potential is poor for open 4f shells, so it melted Y in place of Dy, and only the DFT relaxation tells the two apart. There Dy is trivalent, with its 4f electrons held in the core, so their levels are left out of the gap. The learned potential is poor for open 4f shells, so it melted Y in place of Sm, and only the DFT relaxation tells the two apart. There Sm is trivalent, with its 4f electrons held in the core, so their levels are left out of the gap.", "check_against_measurements": "This method missed its check: for six elements, differences between mean shifts were 0.32 V off, where 0.25 was allowed and predicting no change gives 0.44. That supports a large change's direction, and not its size. The other quantities are unchecked. Measured with Dy alone, in other stacks: about −0.25 V from a 1 nm cap, of which an unknown share reached the interface (Van Elshocht et al., Journal of Vacuum Science and Technology B 27, 209, 2009). No measured shift was compared for Sm.", "limits": "There is no silicon channel, gate metal or fixed charge, and the layer was put at the interface by hand. The potentials have no explicit long-range electrostatics. PET-MAD's energies favour large dipoles more than r²SCAN's do, so it probably exaggerates differences between layers. The slab's free faces can set its gap. The melt's height is fixed by an assumed volume for each oxide, which the added thickness mostly repeats.", "note": "This is one small glass. Its step scatters from glass to glass by 0.6 to 1.2 V, depending on the layer, so only the mean of many is a prediction. A state's shares are as our DFT code divides it among the atoms, and another division would give other shares.", "caution": "Some of these results are doubtful; see the notes after them.", "zero_of_the_shifts": "The blank only adds HfO₂ to HfO₂, which should shift nothing, yet its vacuum step lies 0.26 ± 0.05 V from that of the stack with no layer, for an unknown cause. So the zero of these shifts is unsure by about that much, and those from the blank were mostly more negative than the measured ones.", "threshold_shift_of_all_cells_V": {"mean": -0.396, "standard_error": 0.062, "cells": 128, "mean_from_the_stack_with_no_layer": -0.131}, "r2SCAN": {"vacuum_step_hafnia_less_silica_eV": -2.022, "slab_gap_eV": 3.582, "highest_filled_state_shares": {"O": 0.95, "Si": 0.01, "Hf": 0.02, "Dy": 0.01, "Sm": 0.0}, "lowest_empty_state_shares": {"O": 0.38, "Si": 0.0, "Hf": 0.61, "Dy": 0.0, "Sm": 0.0}, "threshold_shift_V": 0.193, "largest_force_left_eV_per_angstrom": 0.255, "dopants": {"Dy": {"effective_coordination_number": 5.58, "oxygen_bond_angstrom": 2.284, "share_of_its_oxygens_on_Si": 0.52, "share_of_its_oxygens_on_Hf": 0.43}, "Sm": {"effective_coordination_number": 5.78, "oxygen_bond_angstrom": 2.334, "share_of_its_oxygens_on_Si": 0.38, "share_of_its_oxygens_on_Hf": 0.69}}, "Si_O_Si_bridges": 39, "oxygens_on_one_Si": 18, "O_O_bonds": 0}, "structure_from_the_learned_potentials": {"cell_angstrom": [10.5, 10.5, 29.0], "elements": "O O Si O O Si O O O O Si Si O Si O O Si Si Si O Si O O O Si Si O O O O Si Si O O O O Si O O O O O Si O Si Si O Si O O O O Si O O O O O O O O Si O Si Si Si O O Si O O O O O Hf O O O O O O Hf Hf Hf Hf O Hf Hf O O O O O O O Hf O Hf O O O O O O Hf O Hf Hf O O Hf O Hf O O O O O Hf Hf Hf O O Hf O O O Hf O O O Hf Hf O O Hf O O O O Hf Hf O O O O Dy O Dy Dy O O O O Sm O Dy Sm O Dy Dy O O O", "tags": "10011100110111100111001010010100011010000001010000110001011001111111010121122121211112211111222221211221122211222122111111112222111221221211222211111111111111111111", "positions_angstrom": [[1.544, 6.34, 11.573], [4.109, 6.675, 7.292], [1.584, 4.051, 7.815], [1.164, 1.713, 13.519], [7.39, 5.061, 10.936], [1.073, 4.947, 10.882], [2.352, 7.379, 5.539], [8.678, 5.124, 7.432], [3.606, 2.429, 12.32], [8.652, 3.301, 9.461], [1.629, 8.667, 6.26], [4.567, 6.107, 15.501], [0.232, 9.811, 14.928], [2.051, 8.865, 9.448], [6.066, 1.899, 11.864], [1.655, 8.47, 7.886], [7.398, 9.168, 8.348], [2.289, 7.777, 20.109], [9.587, 9.237, 13.908], [2.765, 3.515, 14.365], [3.836, 0.393, 6.117], [2.869, 3.189, 7.347], [1.442, 6.438, 19.86], [0.127, 3.354, 7.651], [4.812, 8.409, 10.688], [7.943, 5.652, 6.068], [7.91, 9.407, 5.248], [0.946, 8.629, 10.609], [6.96, 10.434, 7.428], [2.384, 8.344, 13.103], [5.672, 6.67, 7.712], [6.789, 10.482, 5.807], [5.194, 10.15, 5.567], [2.469, 10.436, 9.59], [5.057, 9.907, 9.894], [5.534, 3.272, 6.474], [1.236, 7.876, 12.052], [0.074, 8.82, 5.772], [6.182, 8.06, 8.408], [6.534, 6.389, 6.381], [7.602, 4.289, 5.196], [2.514, 9.981, 5.865], [3.943, 3.288, 6.118], [3.36, 8.043, 10.029], [9.007, 8.393, 5.974], [4.791, 2.656, 11.238], [3.984, 0.674, 7.723], [2.973, 6.073, 6.286], [8.116, 2.613, 7.099], [3.692, 1.853, 5.363], [9.97, 5.097, 10.761], [1.695, 4.486, 9.432], [9.042, 3.619, 7.947], [3.614, 4.779, 5.464], [7.008, 1.477, 5.163], [5.504, 6.922, 10.753], [8.846, 6.849, 5.421], [3.375, 2.314, 16.632], [5.677, 7.116, 14.863], [8.65, 8.45, 7.572], [5.913, 5.393, 8.68], [3.964, 0.489, 9.293], [8.879, 3.016, 12.04], [8.701, 4.092, 10.882], [2.189, 2.857, 13.011], [5.937, 5.406, 10.329], [4.23, 6.684, 16.999], [4.946, 4.251, 10.914], [7.038, 2.917, 5.933], [7.775, 9.631, 9.824], [1.665, 5.462, 7.037], [4.308, 1.934, 9.875], [0.322, 5.955, 23.831], [6.466, 2.284, 19.535], [2.182, 4.438, 19.749], [7.962, 7.696, 21.822], [5.242, 0.7, 22.017], [8.614, 3.7, 17.897], [8.007, 2.444, 23.776], [1.53, 9.249, 19.943], [0.317, 2.455, 23.836], [7.208, 7.876, 16.154], [9.906, 6.138, 17.638], [7.216, 4.016, 16.374], [4.953, 6.046, 18.772], [0.315, 9.457, 23.837], [6.714, 4.195, 23.404], [7.584, 7.81, 19.643], [0.462, 2.493, 16.286], [0.613, 7.851, 17.523], [2.924, 9.134, 16.026], [6.537, 6.052, 20.118], [7.962, 4.193, 21.818], [8.007, 9.441, 23.782], [5.241, 4.2, 22.014], [1.464, 7.706, 23.408], [10.492, 0.703, 22.02], [2.385, 0.883, 19.692], [2.712, 7.712, 21.821], [3.693, 2.546, 20.156], [10.356, 8.1, 12.959], [7.962, 0.692, 21.824], [5.241, 7.704, 22.016], [1.217, 2.519, 19.676], [4.721, 2.596, 18.205], [10.49, 7.705, 22.021], [4.126, 2.451, 22.303], [6.713, 7.696, 23.406], [1.409, 3.802, 11.972], [9.215, 9.352, 20.198], [1.462, 0.705, 23.411], [8.011, 5.94, 23.777], [9.378, 2.45, 22.305], [9.032, 2.526, 20.192], [5.565, 2.449, 23.831], [2.758, 9.457, 23.781], [6.056, 4.406, 18.262], [3.441, 4.384, 18.182], [7.638, 4.224, 19.682], [10.325, 9.437, 18.497], [10.271, 2.432, 18.172], [5.921, 9.406, 15.992], [6.224, 7.6, 18.096], [7.707, 0.767, 19.738], [2.713, 4.203, 21.818], [2.763, 5.955, 23.772], [2.76, 2.458, 23.779], [9.38, 5.949, 22.304], [1.113, 0.508, 18.063], [9.051, 0.663, 18.203], [8.685, 8.159, 17.892], [9.376, 9.452, 22.308], [6.711, 0.695, 23.408], [6.608, 9.612, 19.715], [5.569, 5.949, 23.828], [4.13, 5.952, 22.299], [8.066, 5.946, 16.554], [10.492, 4.2, 22.02], [9.004, 5.915, 19.674], [3.993, 0.571, 18.592], [1.467, 4.203, 23.406], [4.125, 9.453, 22.306], [5.564, 9.448, 23.834], [2.712, 0.709, 21.824], [5.308, 9.035, 12.131], [8.782, 10.433, 13.103], [1.423, 7.677, 15.311], [5.304, 4.643, 15.518], [7.023, 10.494, 11.571], [9.472, 2.048, 13.788], [3.717, 8.014, 19.391], [6.033, 2.315, 16.686], [7.99, 3.085, 14.9], [8.528, 8.402, 14.8], [4.523, 9.143, 17.625], [0.657, 4.492, 18.252], [4.342, 9.053, 14.19], [4.755, 2.441, 14.831], [3.82, 5.669, 20.332], [1.942, 0.745, 15.613], [1.99, 4.265, 16.27], [3.832, 0.599, 14.416], [3.071, 6.158, 14.902], [0.413, 5.788, 15.934]]}, "structure_after_r2SCAN": {"cell_angstrom": [10.5, 10.5, 29.0], "elements": "O O Si O O Si O O O O Si Si O Si O O Si Si Si O Si O O O Si Si O O O O Si Si O O O O Si O O O O O Si O Si Si O Si O O O O Si O O O O O O O O Si O Si Si Si O O Si O O O O O Hf O O O O O O Hf Hf Hf Hf O Hf Hf O O O O O O O Hf O Hf O O O O O O Hf O Hf Hf O O Hf O Hf O O O O O Hf Hf Hf O O Hf O O O Hf O O O Hf Hf O O Hf O O O O Hf Hf O O O O Dy O Dy Dy O O O O Sm O Dy Sm O Dy Dy O O O", "tags": "10011100110111100111001010010100011010000001010000110001011001111111010121122121211112211111222221211221122211222122111111112222111221221211222211111111111111111111", "positions_angstrom": [[1.383, 6.361, 11.42], [4.109, 6.675, 7.292], [1.584, 4.051, 7.815], [0.814, 1.492, 13.154], [7.265, 4.998, 10.961], [0.914, 4.946, 10.807], [2.352, 7.379, 5.539], [8.678, 5.124, 7.432], [3.181, 2.304, 11.847], [8.583, 3.27, 9.442], [1.629, 8.667, 6.26], [4.074, 5.912, 15.18], [-0.146, 9.644, 14.777], [2.019, 8.909, 9.426], [5.71, 1.932, 12.075], [1.655, 8.47, 7.886], [7.398, 9.168, 8.348], [1.693, 7.589, 19.697], [9.256, 9.098, 13.71], [2.49, 3.13, 14.124], [3.836, 0.393, 6.117], [2.869, 3.189, 7.347], [0.837, 6.259, 19.394], [0.127, 3.354, 7.651], [4.761, 8.365, 10.631], [7.943, 5.652, 6.068], [7.91, 9.407, 5.248], [0.834, 8.698, 10.497], [6.96, 10.434, 7.428], [2.107, 8.317, 12.989], [5.672, 6.67, 7.712], [6.789, 10.482, 5.807], [5.194, 10.15, 5.567], [2.491, 10.467, 9.609], [5.052, 9.853, 9.846], [5.534, 3.272, 6.474], [1.005, 7.868, 11.897], [0.074, 8.82, 5.772], [6.182, 8.06, 8.408], [6.534, 6.389, 6.381], [7.602, 4.289, 5.196], [2.514, 9.981, 5.865], [3.943, 3.288, 6.118], [3.29, 8.047, 10.019], [9.007, 8.393, 5.974], [4.591, 2.658, 11.156], [3.984, 0.674, 7.723], [2.973, 6.073, 6.286], [8.116, 2.613, 7.099], [3.692, 1.853, 5.363], [9.818, 5.105, 10.657], [1.653, 4.46, 9.429], [9.042, 3.619, 7.947], [3.614, 4.779, 5.464], [7.008, 1.477, 5.163], [5.412, 6.878, 10.737], [8.846, 6.849, 5.421], [2.711, 2.07, 16.521], [5.218, 6.897, 14.564], [8.65, 8.45, 7.572], [5.913, 5.393, 8.68], [3.995, 0.466, 9.27], [8.728, 2.997, 12.032], [8.594, 4.064, 10.863], [1.855, 2.647, 12.727], [5.845, 5.369, 10.318], [3.64, 6.551, 16.637], [4.796, 4.245, 10.881], [7.038, 2.917, 5.933], [7.758, 9.637, 9.828], [1.665, 5.462, 7.037], [4.557, 1.881, 9.755], [-0.332, 5.755, 23.435], [5.889, 2.097, 19.243], [1.609, 4.217, 19.353], [7.309, 7.496, 21.426], [4.588, 0.501, 21.621], [8.049, 3.432, 17.574], [7.353, 2.244, 23.381], [0.939, 9.064, 19.547], [-0.337, 2.255, 23.44], [6.817, 7.618, 15.778], [9.504, 5.98, 17.282], [6.715, 3.828, 16.086], [4.359, 5.842, 18.396], [-0.339, 9.258, 23.441], [6.061, 3.995, 23.008], [7.05, 7.544, 19.241], [-0.157, 2.34, 15.801], [0.156, 7.722, 17.172], [2.576, 9.047, 15.752], [5.93, 5.85, 19.771], [7.309, 3.993, 21.423], [7.353, 9.241, 23.386], [4.588, 4.0, 21.618], [0.811, 7.506, 23.012], [9.838, 0.503, 21.624], [1.795, 0.702, 19.295], [2.059, 7.512, 21.425], [3.051, 2.431, 19.778], [10.083, 8.04, 12.73], [7.309, 0.492, 21.428], [4.588, 7.504, 21.62], [0.607, 2.328, 19.32], [4.146, 2.415, 17.878], [9.836, 7.505, 21.625], [3.473, 2.251, 21.907], [6.059, 7.496, 23.011], [1.124, 3.834, 11.947], [8.616, 9.177, 19.796], [0.809, 0.505, 23.015], [7.358, 5.74, 23.381], [8.724, 2.25, 21.91], [8.446, 2.299, 19.816], [4.912, 2.249, 23.435], [2.104, 9.257, 23.386], [5.511, 4.215, 17.911], [2.9, 4.258, 17.797], [7.05, 4.0, 19.326], [9.77, 9.28, 18.098], [9.735, 2.221, 17.767], [5.643, 9.218, 15.646], [5.77, 7.26, 17.666], [7.131, 0.563, 19.326], [2.06, 4.004, 21.422], [2.109, 5.756, 23.376], [2.106, 2.259, 23.384], [8.726, 5.75, 21.909], [0.541, 0.361, 17.677], [8.479, 0.476, 17.791], [8.204, 7.923, 17.508], [8.722, 9.252, 21.912], [6.058, 0.496, 23.012], [6.041, 9.39, 19.175], [4.916, 5.749, 23.432], [3.476, 5.752, 21.904], [7.686, 5.684, 16.186], [9.838, 4.0, 21.624], [8.424, 5.723, 19.336], [3.511, 0.392, 18.416], [0.814, 4.003, 23.01], [3.472, 9.253, 21.911], [4.911, 9.249, 23.439], [2.059, 0.51, 21.429], [5.248, 9.011, 12.063], [8.475, 10.362, 12.989], [1.118, 7.548, 15.082], [4.833, 4.467, 15.276], [6.829, 10.545, 11.468], [9.16, 1.941, 13.798], [3.157, 7.825, 19.053], [5.512, 2.08, 16.435], [7.276, 2.784, 14.572], [8.178, 8.181, 14.48], [4.213, 9.034, 17.386], [0.113, 4.251, 17.845], [4.062, 8.918, 13.968], [4.679, 2.243, 14.321], [3.197, 5.483, 19.949], [1.63, 0.601, 15.237], [1.565, 4.053, 15.879], [3.538, 0.446, 14.125], [2.605, 5.863, 14.528], [0.024, 5.652, 15.622]]}, "notes_on_the_results": {"known_limit": "Where our DFT code holds a lanthanide's 4f shell in the core, it uses pslibrary's PAW files with an added f projector. That projector was set by agreement with VASP, so a repeat in VASP isn't wholly independent. "}, "run_times": ["melt and quench of 2 cells with the learned potential PET-MAD, 64 runs (164 atoms): 2,102 to 5,793 s each on 4 vCPUs (AMD EPYC, Intel Xeon).", "r²SCAN relaxation in our DFT code, 128 runs (164 atoms): 162 to 1,256 s each on 16 vCPUs (AMD EPYC, Intel Xeon).", "HSE06 single point in our DFT code, 4 runs (164 atoms): 432 to 1,277 s each on 16 vCPUs (AMD EPYC, Intel Xeon)."]}